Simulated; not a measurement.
{"formula": "Cs2K2NaReO6", "space_group": "C2/m", "property": "electric field gradients and quadrupole couplings", "method": {"name": "r²SCAN", "program": "dft", "known_error": "In our tests on 74 crystals, 83 quadrupole couplings of various elements lay typically 10% from the measured ones, and within 25% four times in five, though small ones can be far off."}, "notes": ["The gradients are for atoms at rest. Vzz is the tensor's principal value of largest size. A coupling is the size of eQVzz/h, for the isotope's tabulated quadrupole moment Q (Stone, IAEA, INDC(NDS)-0833, 2021). A site's number counts its element's sites in the structure's order. The gradients are calculated with harder PAW data than usual, which can change the gradients at elements other than Re by about a tenth.", "Spin–orbit coupling is left out, which can move the gradients at and beside Re. In our tests it moved some heavy elements' by next to nothing, and Bi's in Bi₂Se₃ by over half.", "The remaining notes are on the crystal's structure and ground state.", "The gap in r²SCAN is typically 20 to 30% too narrow, by our tests."], "structure": {"cell": {"a": 6.363, "b": 11.287, "c": 6.784, "beta": 118.45}, "sites": [["Cs", "4g", 0, 0.3279, 0], ["K", "4h", 0, 0.1685, 0.5], ["Na", "2a", 0, 0, 0], ["Re", "2d", 0, 0.5, 0.5], ["O", "4i", 0.3256, 0, 0.6581], ["O", "8j", 0.2092, 0.3819, 0.6976]], "relaxed_in": "r²SCAN", "starting_structure": "a calculated one from the Open Quantum Materials Database"}, "values": {"sites": {"Cs": {"Vzz_1e21_V_per_m2": 15.3, "asymmetry": 0.35, "isotope": "133Cs", "quadrupole_coupling_size_MHz": 1.27, "highest_NQR_line_MHz": 0.269}, "K": {"Vzz_1e21_V_per_m2": 3.99, "asymmetry": 0.62, "isotope": "39K", "quadrupole_coupling_size_MHz": 5.82, "highest_NQR_line_MHz": 3.09}, "Na": {"Vzz_1e21_V_per_m2": 3.01, "asymmetry": 0.75, "isotope": "23Na", "quadrupole_coupling_size_MHz": 7.57, "highest_NQR_line_MHz": 4.12}, "Re": {"Vzz_1e21_V_per_m2": -11.4, "asymmetry": 0.56, "Vzz_axis": "towards a neighbouring O", "isotope": "187Re", "quadrupole_coupling_size_MHz": 537, "highest_NQR_line_MHz": 153}, "O1": {"Vzz_1e21_V_per_m2": 1.57, "asymmetry": 0.29, "isotope": "17O", "quadrupole_coupling_size_MHz": 0.972, "highest_NQR_line_MHz": 0.287}, "O2": {"Vzz_1e21_V_per_m2": 2.32, "asymmetry": 0.54, "isotope": "17O", "quadrupole_coupling_size_MHz": 1.43, "highest_NQR_line_MHz": 0.41}}}, "ground_state": {"method": "r²SCAN", "program": "dft", "energy_above_hull_meV_per_atom": 38, "magnetic_order": "none"}, "notes_on_the_results": {"notes": ["By Löwdin's projections, Re's d orbitals hold 4.51 electrons, and dxy + dx²−y² − (dxz + dyz)/2 − dz² is −0.03, with z along the axis of Vzz. These counts move charge from anions to cations, so they compare only between sites with like neighbours, and to about 0.03 electron. A positive imbalance makes Vzz more positive, but uneven p orbitals, which aren't counted, often outweigh it."]}, "run_times": {"this_property": ["r²SCAN single point with electric field gradients (12 atoms, 192 k-points, 800 eV cutoff): 83 s on 4 vCPUs (Intel Xeon).", "r²SCAN single point (12 atoms, 192 k-points): 37 s on 4 vCPUs (Intel Xeon).", "Together these used 8.0 vCPU-minutes."]}}